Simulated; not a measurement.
{"material": "Ni(001) on C(110) (diamond structure)", "family": "metal films on covalent crystals", "design": {"metal": "Ni(001)", "substrate": "diamond(110)"}, "interface": "Ni(001) on C(110) (diamond structure)", "metal_structure": "fcc", "model": "A clean film on a clean face, at 0 K. It is strained to a common cell with at least six of its atoms to a layer, and never to a smaller one or a multiple of that, even where the two lattices match, so it usually meets the face at many different sites. The work of adhesion is the work to part them, or twice the metal's surface energy if that is less. The contact angle follows from it by the Young–Dupré equation.", "method": "r²SCAN+rVV10 with PAW at 450 eV, in the DFT code. The learned potential PET-MAD searched for the face's reconstruction and the film's placing, and DFT relaxed the lowest that it found, with the ceramic's lower half held and the film's outer layers rigid. There is no dipole correction. Each material's crystal and surface energy, and an insulator's band edges, were calculated once beforehand, and aren't among this design's timed runs.", "check_against_measurements": {"summary": "This method failed its check. The work of adhesion was compared with published wetting, mostly read at second hand. Nearly all is of liquid drops, whose works were divided by 0.78, the median ratio of the liquids' measured tensions to the calculated surface energies. On 27 pairs, changes were 0.65 J/m² off, where 0.45 was allowed and predicting none gives 0.61, and the values were 0.7 J/m² too high on average, perhaps because the measured faces were oxidised. Changes of metal on one crystal were 0.44 off, against 0.70, and changes of crystal 0.92, against 0.36. The angle was not scored, and the height and the barrier are unchecked. Only six of the listed crystals were compared, and no film of Sb, Bi or a compound.", "properties": {}}, "warnings": ["The pair was screened for reactions by a potential with no spin, which can miss this metal's."], "work_of_adhesion_J_per_m2": 5.17, "work_to_part_J_per_m2": 5.17, "work_to_part_before_sides_relax_J_per_m2": 6.36, "work_to_part_by_PET_MAD_J_per_m2": 4.58, "given_back_as_sides_relax_J_per_m2": {"film": 0.22, "ceramic": 0.97}, "contact_angle_degrees": 39, "metal_surface_energy_J_per_m2": 2.91, "ceramic_surface_energy_mean_of_both_faces_J_per_m2": 5.98, "first_layer_above_highest_ceramic_atom_angstrom": 1.66, "first_layer_to_nearest_ceramic_atom": {"Ni–C": {"least_angstrom": 1.9, "mean_angstrom": 2.0, "film_atoms": 6, "film_atoms_near_the_least": 6, "near_means_within_angstrom": 0.35}}, "in_the_top_angstrom_of_a_cell_of_the_bare_face": "4 C", "area_angstrom2": 35.8, "film_principal_strains": [0.0264, -0.0323], "angle_as_laid_between_film_shortest_in_plane_bond_and_face_shortest_repeat_degrees": 0.0, "k_mesh": [5, 4, 1], "electron_barrier_with_HSE06_edges_eV": 4.09, "ceramic_HSE06_gap_on_its_mesh_eV": 5.34, "barrier_range_over_the_middle_atoms_eV": 0.18, "barrier_definition": "The bulk's HSE06 conduction edge, lined up on the electrostatic potential at the slab's middle atoms, less the slab's r²SCAN+rVV10 Fermi level. The range is the span of those atoms' line-ups. That span is between single sites of a thin, relaxed slab, and isn't the mean's error. In 173 test designs the innermost atoms alone moved the mean by at most about 0.25 eV.", "bulk_HSE06_and_r2SCAN_edges_seconds_on_16_CPUs": 7, "structure_relaxed_by_PET_MAD": {"cell_angstrom": [[5.032, 0.0, 0.0], [0.0, 7.116, 0.0], [0.0, 0.0, 25.257]], "elements": ["C", "C", "C", "C", "C", "C", "C", "C", "C", "C", "C", "C", "C", "C", "C", "C", "C", "C", "C", "C", "C", "C", "C", "C", "C", "C", "C", "C", "C", "C", "C", "C", "C", "C", "C", "C", "C", "C", "C", "C", "C", "C", "C", "C", "C", "C", "C", "C", "C", "C", "C", "C", "C", "C", "C", "C", "Ni", "Ni", "Ni", "Ni", "Ni", "Ni", "Ni", "Ni", "Ni", "Ni", "Ni", "Ni", "Ni", "Ni", "Ni", "Ni", "Ni", "Ni", "Ni", "Ni", "Ni", "Ni", "Ni", "Ni"], "positions_angstrom": [[3.774, 2.775, 5.503], [3.774, 6.333, 5.503], [1.258, 2.775, 5.503], [1.258, 6.333, 5.503], [2.516, 7.011, 5.5], [2.516, 3.453, 5.5], [0.0, 7.011, 5.5], [0.0, 3.453, 5.5], [0.0, 0.923, 6.558], [0.0, 4.481, 6.558], [2.516, 0.923, 6.558], [2.516, 4.481, 6.558], [3.774, 1.745, 6.558], [3.774, 5.303, 6.558], [1.258, 1.745, 6.558], [1.258, 5.303, 6.558], [3.774, 2.672, 7.852], [3.774, 6.23, 7.852], [1.258, 2.672, 7.852], [1.258, 6.23, 7.852], [2.516, 7.113, 7.852], [2.516, 3.555, 7.852], [0.0, 7.113, 7.852], [0.0, 3.555, 7.852], [0.0, 0.89, 9.108], [0.0, 4.448, 9.108], [2.516, 0.89, 9.108], [2.516, 4.448, 9.108], [1.258, 1.779, 9.108], [1.258, 5.337, 9.108], [3.774, 1.779, 9.108], [3.774, 5.337, 9.108], [3.774, 2.683, 10.364], [3.774, 6.216, 10.375], [1.258, 2.683, 10.364], [1.258, 6.216, 10.375], [2.516, 7.103, 10.36], [2.516, 3.568, 10.379], [-0.0, 7.103, 10.36], [-0.0, 3.568, 10.379], [-0.0, 0.905, 11.587], [-0.0, 4.462, 11.687], [2.516, 0.905, 11.587], [2.516, 4.462, 11.687], [1.258, 1.757, 11.587], [1.258, 5.334, 11.679], [3.774, 1.757, 11.587], [3.774, 5.334, 11.679], [3.772, 2.618, 12.838], [3.774, 6.33, 12.873], [1.256, 2.618, 12.838], [1.258, 6.33, 12.873], [2.517, 7.166, 12.845], [2.515, 3.455, 12.864], [0.001, 7.166, 12.845], [-0.001, 3.455, 12.864], [6.278, 10.669, 14.527], [6.278, 8.201, 14.287], [6.279, 12.941, 14.692], [8.794, 10.669, 14.527], [8.794, 8.201, 14.287], [8.795, 12.941, 14.692], [7.535, 11.74, 16.347], [7.534, 9.372, 16.221], [7.535, 7.057, 16.307], [5.019, 11.74, 16.347], [5.019, 9.372, 16.221], [5.019, 7.057, 16.307], [6.277, 10.571, 18.024], [6.277, 8.199, 18.024], [6.277, 12.943, 18.024], [8.793, 10.571, 18.024], [8.793, 8.199, 18.024], [8.793, 12.943, 18.024], [7.535, 11.757, 19.757], [7.535, 9.385, 19.757], [7.535, 7.013, 19.757], [5.019, 11.757, 19.757], [5.019, 9.385, 19.757], [5.019, 7.013, 19.757]]}, "structure_relaxed_by_DFT": {"cell_angstrom": [[5.032, 0.0, 0.0], [0.0, 7.116, 0.0], [0.0, 0.0, 25.257]], "elements": ["C", "C", "C", "C", "C", "C", "C", "C", "C", "C", "C", "C", "C", "C", "C", "C", "C", "C", "C", "C", "C", "C", "C", "C", "C", "C", "C", "C", "C", "C", "C", "C", "C", "C", "C", "C", "C", "C", "C", "C", "C", "C", "C", "C", "C", "C", "C", "C", "C", "C", "C", "C", "C", "C", "C", "C", "Ni", "Ni", "Ni", "Ni", "Ni", "Ni", "Ni", "Ni", "Ni", "Ni", "Ni", "Ni", "Ni", "Ni", "Ni", "Ni", "Ni", "Ni", "Ni", "Ni", "Ni", "Ni", "Ni", "Ni"], "positions_angstrom": [[3.774, 2.775, 5.503], [3.774, 6.333, 5.503], [1.258, 2.775, 5.503], [1.258, 6.333, 5.503], [2.516, 7.011, 5.5], [2.516, 3.453, 5.5], [0.0, 7.011, 5.5], [0.0, 3.453, 5.5], [0.0, 0.923, 6.558], [0.0, 4.481, 6.558], [2.516, 0.923, 6.558], [2.516, 4.481, 6.558], [3.774, 1.745, 6.558], [3.774, 5.303, 6.558], [1.258, 1.745, 6.558], [1.258, 5.303, 6.558], [3.774, 2.672, 7.852], [3.774, 6.23, 7.852], [1.258, 2.672, 7.852], [1.258, 6.23, 7.852], [2.516, 7.113, 7.852], [2.516, 3.555, 7.852], [0.0, 7.113, 7.852], [0.0, 3.555, 7.852], [0.0, 0.89, 9.108], [0.0, 4.448, 9.108], [2.516, 0.89, 9.108], [2.516, 4.448, 9.108], [1.258, 1.779, 9.108], [1.258, 5.337, 9.108], [3.774, 1.779, 9.108], [3.774, 5.337, 9.108], [3.773, 2.682, 10.365], [3.773, 6.217, 10.376], [1.258, 2.682, 10.365], [1.258, 6.217, 10.376], [2.515, 7.103, 10.36], [2.515, 3.568, 10.377], [-0.0, 7.103, 10.36], [-0.0, 3.568, 10.377], [-0.001, 0.905, 11.586], [-0.001, 4.459, 11.686], [2.515, 0.905, 11.586], [2.515, 4.459, 11.686], [1.257, 1.756, 11.586], [1.257, 5.331, 11.679], [3.773, 1.756, 11.586], [3.773, 5.331, 11.679], [3.772, 2.628, 12.83], [3.773, 6.332, 12.861], [1.256, 2.628, 12.83], [1.257, 6.332, 12.861], [2.515, 7.157, 12.824], [2.514, 3.452, 12.84], [-0.0, 7.157, 12.824], [-0.002, 3.452, 12.84], [6.279, 10.64, 14.561], [6.279, 8.202, 14.318], [6.28, 12.915, 14.686], [8.795, 10.64, 14.561], [8.795, 8.202, 14.318], [8.795, 12.915, 14.686], [7.538, 11.745, 16.354], [7.537, 9.367, 16.234], [7.538, 7.053, 16.297], [5.022, 11.745, 16.354], [5.021, 9.367, 16.234], [5.022, 7.053, 16.297], [6.28, 10.574, 18.04], [6.28, 8.201, 18.04], [6.28, 12.946, 18.04], [8.796, 10.574, 18.04], [8.796, 8.201, 18.04], [8.796, 12.946, 18.04], [7.538, 11.76, 19.773], [7.538, 9.388, 19.773], [7.538, 7.015, 19.773], [5.022, 11.76, 19.773], [5.022, 9.388, 19.773], [5.022, 7.015, 19.773]]}, "run_times": ["search of a film's placings with PET-MAD (80 atoms): 38 s on 16 vCPUs (Intel Xeon).", "r²SCAN+rVV10 relaxation of a slab, 5 runs (24 to 80 atoms): 38 to 637 s each on 16 vCPUs (Intel Xeon).", "r²SCAN+rVV10 levels of a slab (80 atoms): 55 s on 16 vCPUs (AMD EPYC)."]}